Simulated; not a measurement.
{"formula": "BaLuCuSe2S", "space_group": "Cmcm", "property": "relaxed structure and formation energy", "method": {"name": "r²SCAN", "program": "dft", "known_error": "On compounds other than oxides and halides in our tests, it missed measured formation enthalpies by 0.06 eV per atom and volumes by 1.6% on average. Its competing phases and elements may have used any of our builds. Put on one zero, their energies agreed within 0.13 meV per atom in nine of ten, but about one magnetic run in fifty ended in another state."}, "notes": ["A learned potential took the relaxation's first steps, and DFT finished it. No distortion of lower symmetry was looked for, except any that an order of spins or orbitals brings, so the crystal may be unstable against one.", "The hull is built from a list of measured and predicted phases of these elements, in the same method. Most of those were relaxed by a learned potential and then loosely by DFT, which in a few left the potential's cell as it was.", "In our tests the cohesive energies of 22 transition metals missed by 0.4 eV per atom on average, and a compound carries its elements' errors in proportion.", "Our list of phases has no other structure of this formula, so none was compared.", "r²SCAN puts Cu's and Ag's filled d levels too high, so such a compound's gap is typically 0.6 to 1.1 eV too narrow, and can close."], "structure": {"cell": {"a": 4.065, "b": 13.865, "c": 10.22}, "sites": [["Ba", "4c", 0, 0.2634, 0.25], ["Lu", "4a", 0, 0, 0], ["Cu", "4c", 0, 0.5293, 0.25], ["Se", "8f", 0, 0.3656, 0.5572], ["S", "4c", 0, 0.9398, 0.25]], "relaxed_in": "r²SCAN", "before_relaxation": {"source": "a calculated one from the Open Quantum Materials Database", "space_group": "Cmcm", "cell": {"a": 4.085, "b": 13.952, "c": 10.228}, "sites": [["Ba", "4c", 0, 0.2624, 0.25], ["Lu", "4a", 0, 0, 0], ["Cu", "4c", 0, 0.5279, 0.25], ["Se", "8f", 0, 0.3659, 0.5569], ["S", "4c", 0, 0.9384, 0.25]]}}, "values": {"formation_energy_eV_per_atom": -1.861, "energy_above_hull_meV_per_atom": 0, "cohesive_energy_eV_per_atom": 4.91, "band_gap_eV": 1.21, "gap_is_direct": false, "least_direct_gap_eV": 1.47, "density_g_per_cm3": 6.53, "volume_Å3_per_atom": 24.0, "magnetic_order": "none", "dimensions_of_bonding": 3, "is_polar": false, "nearest_neighbours_Å": {"Cu–S": 2.38, "Cu–Se": 2.45, "Lu–S": 2.69, "Ba–S": 3.18}, "neighbours": {"Ba": "2 S at 3.18 Å and 6 Se (4 at 3.35 and 2 at 3.44 Å)", "Lu": "2 S at 2.69 Å, 4 Se at 2.82 Å and 4 Cu at 3.29 Å [LuS₂Se₄ octahedron]", "Cu": "2 S at 2.38 Å, 2 Se at 2.45 Å and 4 Lu at 3.29 Å [CuS₂Se₂ tetrahedron, angles 107 to 117°]", "Se": "1 Cu at 2.45 Å, 2 Lu at 2.82 Å and 3 Ba (2 at 3.35 and 1 at 3.44 Å)", "S": "2 Cu at 2.38 Å (117° apart), 2 Lu at 2.69 Å and 2 Ba at 3.18 Å"}, "shortest_distances_of_other_pairs_Å": {"Ba–Cu": 3.69}, "lowest_mixture_of_other_formulas": [{"formula": "BaLuCuSe3", "space_group": "Cmcm", "share_of_atoms": 0.667, "formation_energy_eV_per_atom": -1.799, "structure_is_by_analogy": true}, {"formula": "BaLuCuS3", "space_group": "Cmcm", "share_of_atoms": 0.333, "formation_energy_eV_per_atom": -1.956, "structure_is_by_analogy": true}], "energy_above_that_mixture_meV_per_atom": -10}, "notes_on_the_results": {"notes": ["Through its 6 Se and 2 S, Ba shares faces with 2 Ba, edges with 4 Ba, 6 Lu and 3 Cu, and corners with 4 Lu and 4 Cu. Through its 4 Se and 2 S, Lu shares edges with 6 Ba, 2 Lu and 4 Cu, and corners with 4 Ba and 2 Lu (Lu–S–Lu 144°). Through its 2 Se and 2 S, Cu shares edges with 3 Ba and 4 Lu, and corners with 4 Ba and 2 Cu (Cu–S–Cu 117°).", "The formation energy is relative to bcc Ba, hcp Lu (ferromagnetic in r²SCAN, unlike the real metal; the moments lower that metal by about 25 meV per Lu atom), fcc Cu, trigonal Se and orthorhombic S₈.", "No moments survive from a start with parallel spins.", "The band gap is indirect, from Γ to the zone-boundary point k = (0, 1, 0). The least direct gap lies at the zone-boundary point k = (0, 1, 0). Here k is in the reciprocal axes of the conventional cell."]}, "run_times": {"relaxation_and_ground_state": ["The learned potential PET-MAD, first guess at the structure, which DFT may not use (12 atoms): 10 s on 4 vCPUs (AMD EPYC).", "r²SCAN single point, 2 runs (12 atoms): 28 s (48 k-points, spin-polarised) and 31 s (144 k-points) on 4 vCPUs (Intel Xeon).", "r²SCAN relaxation (12 atoms, 48 k-points, 5 steps): 22 s on 4 vCPUs (Intel Xeon).", "r²SCAN single point with band energies (12 atoms, 48 k-points, bands at 66 k-points): 13 s on 16 vCPUs (Intel Xeon).", "r²SCAN single point with band energies, 2 runs (12 atoms, 48 k-points): 18 s (bands at 22 k-points) and 18 s (bands at 7 k-points) on 4 vCPUs (Intel Xeon).", "Together these used 12 vCPU-minutes."]}}